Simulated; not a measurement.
{"material": "amorphous SiO₂/largely crystalline HfO₂ with an oxide layer of 75% La and 25% Ga", "family": "dipole layers between amorphous silica and largely crystalline hafnia", "design": {"dopant": "La", "codopant": "Ga", "share": 25}, "added_cations_1e14_per_cm2": {"Ga": 1.81, "La": 5.44}, "method": "Learned potentials made this structure. NEP89 quenched the two films, and PET-MAD relaxed them, and then, with every mass set to 25 u, melted the middle of the stack at 5000 K, held it at 3200 K for 4.5 ps, cooled it to 1400 K in 9 ps and then to 100 K, and relaxed it. r²SCAN at 500 eV (PAW, Γ point, dipole correction) then relaxed it for up to 12 steps, towards 0.12 eV/Å. Atoms tagged 0 stayed where the potentials put them, and those tagged 2 moved as one body. The undoped stacks' and crystalline oxides' values were calculated beforehand in the DFT code, with the same PAW files. A threshold shift is the vacuum step of a blank, which is the same stack with a layer of HfO₂, less this stack's.", "check_against_measurements": "This method missed its check: for six elements, differences between mean shifts were 0.32 V off, where 0.25 was allowed and predicting no change gives 0.44. That supports a large change's direction, and not its size. The other quantities are unchecked. No measured shift was compared for Ga.", "limits": "There is no silicon channel, gate metal or fixed charge, and the layer was put at the interface by hand. The potentials have no explicit long-range electrostatics. PET-MAD's energies favour large dipoles more than r²SCAN's do, so it probably exaggerates differences between layers. The slab's free faces can set its gap. The melt's height is fixed by an assumed volume for each oxide, which the added thickness mostly repeats.", "note": "This is one small glass. Its step scatters from glass to glass by 0.6 to 1.2 V, depending on the layer, so only the mean of many is a prediction. A state's shares are as the DFT code divides it among the atoms, and another division would give other shares.", "zero_of_the_shifts": "The blank only adds HfO₂ to HfO₂, which should shift nothing, yet its vacuum step lies 0.26 ± 0.05 V from that of the stack with no layer, for an unknown cause. So the zero of these shifts is unsure by about that much, and those from the blank were mostly more negative than the measured ones.", "threshold_shift_of_all_cells_V": {"mean": -0.557, "standard_error": 0.062, "cells": 128, "mean_from_the_stack_with_no_layer": -0.292}, "r2SCAN": {"vacuum_step_hafnia_less_silica_eV": -1.433, "slab_gap_eV": 4.059, "highest_filled_state_shares": {"O": 0.94, "Si": 0.03, "Hf": 0.0, "La": 0.02, "Ga": 0.0}, "lowest_empty_state_shares": {"O": 0.47, "Si": 0.01, "Hf": 0.32, "La": 0.15, "Ga": 0.05}, "threshold_shift_V": 0.019, "largest_force_left_eV_per_angstrom": 0.085, "dopants": {"Ga": {"effective_coordination_number": 4.67, "oxygen_bond_angstrom": 1.919, "share_of_its_oxygens_on_Si": 0.4, "share_of_its_oxygens_on_Hf": 0.6}, "La": {"effective_coordination_number": 5.02, "oxygen_bond_angstrom": 2.408, "share_of_its_oxygens_on_Si": 0.54, "share_of_its_oxygens_on_Hf": 0.5}}, "Si_O_Si_bridges": 41, "oxygens_on_one_Si": 14, "O_O_bonds": 0}, "structure_from_the_learned_potentials": {"cell_angstrom": [10.5, 10.5, 29.0], "elements": "O O O O O Si Si O Si Si Si O Si Si O O O Si O Si Si O O Si Si Si O O O O O Si O O O O O O O O Si O O O Si O O O O O O O O Si O O O Si Si O Si Si Si O Si O Si O O O O O Hf O O O Hf O Hf O O O O O O O Hf O O O Hf Hf O O O O Hf O O O O O O Hf Hf O Hf O Hf O O Hf O O Hf Hf O O Hf O Hf O Hf O Hf O Hf O O Hf O Hf O O Hf O O O O O O O Hf Hf La O Ga O O La O La O O O La O O O O La O La Ga", "tags": "10101100000011110010110100110001001100111010000101011100101101001011011021122222121211221221222121211111111222211122211221121112221212122121121111111111111111111111", "positions_angstrom": [[9.184, 4.795, 10.134], [6.463, 9.793, 5.118], [6.617, 9.192, 12.271], [7.145, 3.904, 5.499], [3.549, 9.475, 12.907], [9.392, 0.866, 8.886], [5.062, 9.721, 5.956], [4.737, 3.018, 6.042], [2.286, 0.317, 6.036], [1.471, 7.931, 7.305], [6.609, 5.971, 8.392], [3.157, 4.156, 7.772], [0.871, 4.508, 13.67], [5.913, 4.642, 11.04], [1.129, 8.095, 8.89], [1.082, 3.941, 18.202], [5.326, 6.929, 8.017], [5.747, 4.28, 6.234], [8.155, 6.993, 12.596], [3.699, 2.698, 7.232], [0.594, 8.916, 10.168], [2.111, 2.896, 9.971], [3.79, 0.089, 5.4], [3.001, 5.66, 11.584], [8.681, 3.822, 6.067], [6.807, 9.943, 8.386], [10.23, 10.271, 9.789], [4.538, 8.688, 10.659], [4.597, 8.189, 5.847], [6.177, 4.528, 7.785], [0.676, 4.201, 8.411], [4.771, 1.809, 10.078], [8.748, 3.639, 7.687], [8.982, 10.395, 5.179], [2.713, 7.237, 11.824], [6.557, 5.731, 10.001], [1.889, 9.407, 6.748], [8.011, 6.479, 7.671], [9.779, 2.264, 9.654], [7.789, 0.712, 8.816], [2.144, 4.187, 9.058], [4.516, 2.015, 8.451], [4.596, 5.293, 11.796], [9.978, 0.842, 7.395], [9.97, 1.032, 5.78], [5.452, 10.163, 7.496], [8.366, 7.775, 5.356], [2.254, 4.861, 12.772], [2.732, 6.909, 7.053], [2.004, 9.584, 10.784], [0.962, 0.732, 5.172], [5.552, 3.197, 10.465], [5.778, 0.497, 10.278], [3.204, 8.74, 11.512], [9.45, 2.54, 5.42], [2.49, 1.681, 6.91], [8.172, 8.754, 14.451], [7.912, 9.303, 5.697], [5.943, 9.463, 10.83], [6.827, 8.874, 9.612], [9.066, 6.73, 6.411], [7.164, 8.058, 13.341], [4.341, 6.862, 6.707], [4.889, 5.607, 5.802], [2.43, 9.478, 14.103], [9.337, 5.275, 5.729], [9.705, 3.797, 8.999], [1.072, 10.191, 13.552], [0.046, 7.358, 6.741], [2.555, 5.417, 10.051], [7.029, 4.51, 12.219], [7.828, 9.237, 7.331], [9.538, 9.415, 22.342], [1.383, 2.368, 20.082], [7.96, 1.122, 15.388], [0.151, 0.665, 22.062], [6.87, 7.664, 23.433], [5.718, 2.414, 23.872], [4.279, 2.413, 22.352], [2.91, 9.406, 23.814], [9.283, 5.9, 20.223], [0.466, 5.915, 23.878], [3.956, 2.406, 20.192], [5.719, 5.918, 23.872], [5.109, 5.973, 16.444], [1.171, 0.782, 18.086], [6.871, 4.165, 23.438], [2.909, 5.909, 23.826], [1.571, 9.438, 19.888], [0.152, 4.163, 22.065], [9.536, 2.415, 22.344], [5.42, 9.753, 18.706], [2.873, 0.663, 21.867], [5.399, 4.163, 22.056], [2.91, 2.405, 23.831], [6.946, 9.198, 19.822], [9.537, 5.915, 22.341], [3.802, 4.131, 18.179], [0.467, 2.412, 23.882], [2.159, 7.947, 14.55], [4.395, 7.794, 18.312], [1.6, 7.971, 17.837], [7.007, 6.269, 19.053], [5.114, 2.471, 18.365], [8.091, 2.934, 16.268], [7.952, 4.399, 15.034], [2.716, 7.724, 19.636], [5.4, 7.661, 22.046], [4.282, 5.911, 22.351], [2.876, 7.651, 21.866], [8.158, 2.418, 23.81], [8.286, 7.68, 19.725], [3.686, 1.434, 11.2], [4.068, 5.924, 20.187], [1.619, 7.66, 23.451], [1.617, 4.16, 23.458], [8.126, 4.165, 21.853], [10.073, 2.426, 16.53], [5.156, 5.721, 18.469], [8.126, 0.669, 21.853], [6.867, 0.665, 23.435], [6.126, 3.968, 19.306], [2.602, 0.728, 19.758], [8.158, 9.415, 23.802], [2.481, 4.16, 19.743], [6.436, 1.085, 19.086], [8.232, 9.934, 16.211], [2.874, 4.152, 21.874], [0.468, 9.412, 23.879], [4.283, 9.411, 22.344], [9.458, 9.438, 20.188], [1.619, 0.661, 23.453], [6.317, 9.367, 16.887], [0.154, 7.665, 22.057], [10.395, 2.377, 18.56], [5.719, 9.415, 23.865], [8.158, 5.918, 23.805], [8.933, 0.403, 18.14], [8.129, 7.662, 21.85], [4.061, 9.511, 20.232], [6.089, 2.995, 16.657], [5.397, 0.665, 22.05], [0.168, 9.427, 18.322], [7.997, 4.362, 19.763], [1.509, 1.544, 11.542], [5.93, 7.326, 14.106], [8.059, 0.447, 19.86], [3.986, 0.709, 18.169], [10.421, 8.102, 11.349], [5.926, 4.926, 14.552], [9.311, 7.854, 18.006], [0.392, 5.952, 17.4], [10.26, 9.709, 16.215], [0.819, 5.339, 15.07], [1.621, 6.019, 19.578], [1.072, 1.171, 15.532], [8.795, 3.933, 18.008], [0.892, 2.878, 13.674], [9.02, 2.421, 20.142], [3.071, 10.255, 15.358], [4.385, 8.104, 15.872], [10.178, 5.243, 12.799], [10.419, 7.69, 13.578], [8.65, 5.343, 11.784]]}, "structure_after_r2SCAN": {"cell_angstrom": [10.5, 10.5, 29.0], "elements": "O O O O O Si Si O Si Si Si O Si Si O O O Si O Si Si O O Si Si Si O O O O O Si O O O O O O O O Si O O O Si O O O O O O O O Si O O O Si Si O Si Si Si O Si O Si O O O O O Hf O O O Hf O Hf O O O O O O O Hf O O O Hf Hf O O O O Hf O O O O O O Hf Hf O Hf O Hf O O Hf O O Hf Hf O O Hf O Hf O Hf O Hf O Hf O O Hf O Hf O O Hf O O O O O O O Hf Hf La O Ga O O La O La O O O La O O O O La O La Ga", "tags": "10101100000011110010110100110001001100111010000101011100101101001011011021122222121211221221222121211111111222211122211221121112221212122121121111111111111111111111", "positions_angstrom": [[9.132, 4.784, 10.094], [6.463, 9.793, 5.118], [6.546, 9.27, 12.255], [7.145, 3.904, 5.499], [3.494, 9.537, 12.896], [9.375, 0.869, 8.875], [5.062, 9.721, 5.956], [4.737, 3.018, 6.042], [2.286, 0.317, 6.036], [1.471, 7.931, 7.305], [6.609, 5.971, 8.392], [3.157, 4.156, 7.772], [0.784, 4.619, 13.559], [5.845, 4.664, 11.006], [1.129, 8.104, 8.88], [0.782, 4.084, 17.95], [5.326, 6.929, 8.017], [5.747, 4.28, 6.234], [8.066, 7.046, 12.43], [3.699, 2.698, 7.232], [0.568, 8.923, 10.143], [2.187, 3.033, 10.042], [3.79, 0.089, 5.4], [2.952, 5.749, 11.518], [8.681, 3.822, 6.067], [6.807, 9.943, 8.386], [10.189, 10.268, 9.776], [4.492, 8.796, 10.595], [4.597, 8.189, 5.847], [6.177, 4.528, 7.785], [0.676, 4.201, 8.411], [4.716, 1.815, 10.075], [8.748, 3.639, 7.687], [8.982, 10.395, 5.179], [2.72, 7.319, 11.787], [6.536, 5.748, 9.994], [1.889, 9.407, 6.748], [8.011, 6.479, 7.671], [9.804, 2.262, 9.639], [7.776, 0.731, 8.798], [2.149, 4.254, 9.05], [4.516, 2.015, 8.451], [4.532, 5.331, 11.747], [9.978, 0.842, 7.395], [9.97, 1.032, 5.78], [5.452, 10.163, 7.496], [8.366, 7.775, 5.356], [2.19, 4.98, 12.716], [2.732, 6.909, 7.053], [1.95, 9.627, 10.758], [0.962, 0.732, 5.172], [5.44, 3.229, 10.464], [5.8, 0.573, 10.289], [3.178, 8.826, 11.479], [9.45, 2.54, 5.42], [2.49, 1.681, 6.91], [8.036, 8.701, 14.38], [7.912, 9.303, 5.697], [5.907, 9.537, 10.805], [6.813, 8.902, 9.624], [9.066, 6.73, 6.411], [7.068, 8.046, 13.218], [4.341, 6.862, 6.707], [4.889, 5.607, 5.802], [2.281, 9.636, 14.001], [9.337, 5.275, 5.729], [9.705, 3.799, 8.987], [0.982, 10.384, 13.389], [0.046, 7.358, 6.741], [2.518, 5.549, 9.974], [6.955, 4.513, 12.175], [7.828, 9.237, 7.331], [9.2, 9.608, 22.068], [1.056, 2.538, 19.855], [7.663, 1.157, 15.162], [-0.187, 0.858, 21.788], [6.532, 7.858, 23.159], [5.38, 2.608, 23.598], [3.941, 2.606, 22.078], [2.572, 9.6, 23.54], [8.968, 6.105, 19.918], [0.128, 6.108, 23.604], [3.635, 2.6, 19.924], [5.381, 6.111, 23.598], [4.856, 6.082, 16.21], [0.872, 0.944, 17.889], [6.533, 4.359, 23.164], [2.571, 6.103, 23.552], [1.266, 9.609, 19.659], [-0.186, 4.356, 21.791], [9.198, 2.608, 22.07], [5.083, 9.928, 18.422], [2.535, 0.856, 21.593], [5.061, 4.356, 21.782], [2.572, 2.599, 23.557], [6.604, 9.4, 19.562], [9.199, 6.108, 22.067], [3.489, 4.3, 17.908], [0.129, 2.606, 23.608], [1.965, 8.112, 14.434], [4.064, 7.969, 18.019], [1.204, 8.093, 17.651], [6.685, 6.448, 18.789], [4.802, 2.648, 18.097], [7.81, 2.959, 16.052], [7.714, 4.405, 14.824], [2.394, 7.887, 19.374], [5.062, 7.854, 21.772], [3.944, 6.104, 22.077], [2.538, 7.844, 21.592], [7.82, 2.612, 23.536], [7.931, 7.874, 19.445], [3.616, 1.35, 11.145], [3.747, 6.119, 19.922], [1.281, 7.854, 23.177], [1.279, 4.353, 23.184], [7.788, 4.358, 21.579], [9.8, 2.551, 16.293], [4.836, 5.891, 18.219], [7.788, 0.862, 21.579], [6.529, 0.859, 23.161], [5.818, 4.148, 19.026], [2.291, 0.901, 19.504], [7.82, 9.609, 23.528], [2.168, 4.308, 19.481], [6.111, 1.271, 18.821], [8.005, 10.001, 16.03], [2.536, 4.346, 21.6], [0.13, 9.606, 23.605], [3.945, 9.604, 22.07], [9.131, 9.611, 19.924], [1.281, 0.854, 23.179], [6.054, 9.484, 16.657], [-0.184, 7.859, 21.783], [10.076, 2.534, 18.332], [5.381, 9.608, 23.591], [7.82, 6.112, 23.531], [8.621, 0.627, 17.908], [7.79, 7.856, 21.576], [3.745, 9.686, 19.956], [5.773, 3.118, 16.369], [5.059, 0.858, 21.776], [-0.126, 9.597, 18.096], [7.681, 4.553, 19.491], [1.415, 1.58, 11.459], [5.806, 7.296, 13.897], [7.713, 0.62, 19.602], [3.674, 0.902, 17.912], [10.385, 8.093, 11.296], [5.641, 4.89, 14.386], [8.892, 8.131, 17.695], [0.026, 6.084, 17.242], [10.044, 9.905, 16.011], [0.673, 5.477, 14.939], [1.305, 6.165, 19.35], [0.908, 1.335, 15.394], [8.495, 4.071, 17.759], [0.828, 2.994, 13.566], [8.696, 2.625, 19.9], [2.9, 10.406, 15.262], [4.296, 8.217, 15.554], [10.101, 5.313, 12.67], [10.299, 7.732, 13.512], [8.547, 5.381, 11.712]]}, "run_times": ["melt and quench of 2 cells with the learned potential PET-MAD, 64 runs (164 atoms): 2,234 to 7,259 s each on 4 vCPUs (AMD EPYC, Intel Xeon).", "r²SCAN relaxation, 128 runs (164 atoms): 120 to 1,363 s each on 16 vCPUs (AMD EPYC, Intel Xeon).", "HSE06 single point, 4 runs (164 atoms): 431 to 812 s each on 16 vCPUs (AMD EPYC, Intel Xeon)."]}